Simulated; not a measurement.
{"formula": "La4As3Se", "space_group": "I4/mmm", "property": "orbital make-up of the electronic states", "method": {"name": "r²SCAN+rVV10, with Löwdin's projections of the states", "program": "our DFT code", "known_error": "In our tests on 61 crystals, our DFT code and VASP agreed within 0.05 eV on a centre and 1 point on a share nine times in ten, but another choice of orbitals often changes a share by 10 to 60% of itself, and typically moves a centre by 0.1 eV, or by 0.3 for an early metal's d and 0.7 for a metal's p."}, "notes": ["Our DFT code projects the states on free atoms' orbitals, made orthogonal by Löwdin's method, and our own script averages over energy, so counts and shares are approximate.", "A shell's centre is the mean energy of the middle 80% of its filled states, over all its element's atoms, and its marks are the means around their 10% and 90% points. Its count includes its share of the bonds, so a formally empty shell has one too.", "Energies are from the Fermi level, and states are counted down to −12 eV, or −17 for La 5d, As 4s, As 4p and Se 4p. A shell may have gaps between its marks, so its centre is a mean and needn't be a level. Weight in a distant band can pull a mark far out, and the centre too.", "Densities of states are of both spins, and are converged to about 5%, except beside narrow peaks and in dips. Those at the Fermi level are averaged over about 0.1 eV, so beside a steep edge they take in its tail.", "The rest of the states lies in shells that aren't named, such as most elements' outer s, or in no orbital, as between the atoms. Most metals' empty p shells aren't projected on, so their neighbours' counts and shares take in part of that weight.", "The d shell of La is wide enough to take in part of the neighbours' states, so its weight in the filled states and at the Fermi level can be too high.", "The f shell of La is empty in the free atom, so its count is mixed in from other states, and its weight in the filled states and at the Fermi level depends much on the projection.", "These states are calculated without spin–orbit coupling, which would split Se 4p."], "values": {"filled_shells": {"La 5d": {"electrons_per_atom": 1.9, "centre_eV": null, "lower_mark_eV": null, "upper_mark_eV": -1.0}, "La 4f": {"electrons_per_atom": 0.2, "centre_eV": -2.16, "lower_mark_eV": -5.0, "upper_mark_eV": -0.7}, "As 4s": {"electrons_per_atom": 1.5, "centre_eV": -10.34, "lower_mark_eV": -10.6, "upper_mark_eV": -10.0}, "As 4p": {"electrons_per_atom": 3.8, "centre_eV": -2.38, "lower_mark_eV": -3.3, "upper_mark_eV": -1.7}, "Se 4p": {"electrons_per_atom": 4.5, "centre_eV": -4.08, "lower_mark_eV": -4.7, "upper_mark_eV": -3.2}}, "states_at_the_fermi_level_per_eV_per_atom": 0.25, "mean_states_per_eV_per_atom_in_ranges_from_the_fermi_level": {"−1.5 to 0 eV": 0.14, "−0.3 to 0 eV": 0.22, "0 to 0.3 eV": 0.32, "0 to 1.5 eV": 0.64}, "shares_at_the_fermi_level_percent": {"La 5d": 74, "La 4f": 11, "As 4p": 10, "Se 4p": 2, "the rest": 3}, "states_at_the_fermi_level_per_eV_per_atom_of_its_element": {"La 5d": 0.38, "La 4f": 0.056, "As 4s": 0.001, "As 4p": 0.067, "Se 4p": 0.032}}, "structure": {"cell": {"a": 6.149, "c": 12.294}, "sites": [["La", "4c", 0, 0.5, 0], ["La", "4e", 0, 0, 0.2465], ["As", "2a", 0, 0, 0], ["As", "4d", 0, 0.5, 0.25], ["Se", "2b", 0, 0, 0.5]], "relaxed_in": "r²SCAN+rVV10", "starting_structure": "a calculated one from the Alexandria database"}, "ground_state": {"method": "r²SCAN+rVV10", "program": "our DFT code", "energy_above_hull_meV_per_atom": 1, "magnetic_order": "none"}, "notes_on_the_results": {"notes": ["Part of La 5d lies far down, among the s bands, which pull its lower mark down to −8.5 eV, and can pull its centre too, which comes out at −2.99 eV, so neither is given as a value.", "Within 1.5 eV of the Fermi level the density of states, per eV and atom and averaged over about 0.1 eV, is highest (1.24) at the upper end of that range. Within 1.5 eV of the Fermi level it is lowest (0.011) at −0.95 eV."]}, "run_times": {"this_property": ["Our DFT code, r²SCAN+rVV10 single point with density of states (8 atoms, 7×7×7 k-mesh, 12×12×12 k-mesh for the density of states): 23 s on 16 vCPUs (AMD EPYC)."]}}